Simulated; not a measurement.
{"formula": "Fr2LiTlF6", "space_group": "Fm-3m", "property": "spin–orbit splittings at the band edges", "method": {"name": "r²SCAN with spin–orbit coupling", "program": "dft", "known_error": "In our tests on 11 semiconductors with no atom heavier than tellurium, r²SCAN's split-off energies were typically 5% under the measured ones (in Carrier and Wei, arXiv:cond-mat/0403409), while its gaps are usually too narrow, and its spin splittings have had only one test against measurement (Sakano et al., arXiv:1205.3005)."}, "notes": ["The bands, and so the gap, were made self-consistent with spin–orbit coupling, with no atom moved.", "The crystal has an inversion, which with time reversal keeps every level twofold, so no band's spins are split.", "The remaining notes are on the crystal's structure and ground state.", "Nearly all the compounds of Fr from which the hull is built are copies of like elements' compounds, so a missing competing phase is likelier than usual.", "The gap of a halide in r²SCAN is typically 25 to 35% too narrow, by our tests.", "With spin–orbit coupling a gap in r²SCAN is usually too narrow, so it needn't be nearer the real one than the gap without."], "values": {"r²SCAN_gap_without_the_coupling_eV": 3.95, "r²SCAN_gap_with_the_coupling_eV": 3.42, "valence_top_at": "Γ", "conduction_bottom_at": "Γ", "valence_spin_splitting_meV": 0, "valence_spin_splitting_coefficient_α_eV_Å": 0, "conduction_spin_splitting_meV": 0, "conduction_spin_splitting_coefficient_α_eV_Å": 0}, "structure": {"cell": {"a": 8.912}, "sites": [["Fr", "8c", 0.25, 0.25, 0.25], ["Li", "4a", 0, 0, 0], ["Tl", "4b", 0.5, 0.5, 0.5], ["F", "24e", 0.2531, 0, 0]], "relaxed_in": "r²SCAN", "starting_structure": "a guess, made by putting other elements into another crystal's structure, with its cell estimated from like compounds, by learned potentials and a fit to DFT's volumes"}, "ground_state": {"method": "r²SCAN", "program": "dft", "energy_above_hull_meV_per_atom": 22, "magnetic_order": "none"}, "notes_on_the_results": {"notes": ["Without the coupling, the valence edge at Γ is a threefold level. With it, the second pair of levels there lies under 1 meV lower than the first, and the third 162 meV lower. The closest fit to one threefold level has a split-off energy of 162 meV. That doesn't count as a value, since without the coupling another level lies only 127 meV beyond it, and may be among those pairs.", "Without the coupling, the conduction edge isn't a threefold level that lies clear of the other bands, so it gets no split-off energy."]}, "run_times": {"this_property": ["r²SCAN+SOC single point with band energies (10 atoms, 4×4×4 k-mesh, with a search for the band edges over many further k-points): 24 s on 16 vCPUs (Intel Xeon)."]}}